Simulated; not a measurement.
{"formula": "Ti2CuAu", "space_group": "P4/mmm", "property": "magnetic ordering temperature, exchange couplings and magnons", "method": {"name": "r²SCAN linear response, with a classical Monte Carlo", "program": "The DFT code and UppASD 6.0.2"}, "notes": ["The spins are turned slightly, with all the electrons free to relax, and the energy is mapped on E = −Σ J e·e over pairs of unit vectors, so a positive J favours parallel spins.", "The Curie–Weiss temperature is much rougher than an ordering temperature, and can have the wrong sign where couplings compete.", "A coupling's neighbours are the number of such pairs that an atom of its first site has, on average.", "The values leave out spin–orbit coupling.", "The remaining notes are on the crystal's structure and ground state.", "r²SCAN can give a metal moments that are too large, or that the real one lacks, and can choose the wrong order."], "caution": "Some of these results are doubtful; see the notes after them.", "values": {"neel_temperature_K": 164, "mean_field_temperature_K": 326, "curie_weiss_temperature_K": 289, "model_keeps_the_order": true, "magnon_bandwidth_meV": 473, "mean_spins_with_what_they_induce_μB": {"Ti": 0.96}, "chief_couplings": [{"pair": "Ti–Ti", "distance_Å": 2.79, "neighbours": 4, "spins": "parallel", "J_meV": 25.7}, {"pair": "Ti–Ti", "distance_Å": 3.95, "neighbours": 2, "spins": "parallel", "J_meV": -6.2}, {"pair": "Ti–Ti", "distance_Å": 3.95, "neighbours": 2, "spins": "parallel", "J_meV": -2.8}, {"pair": "Ti–Ti", "distance_Å": 3.97, "neighbours": 2, "spins": "opposed", "J_meV": 3.5}, {"pair": "Ti–Ti", "distance_Å": 4.86, "neighbours": 8, "spins": "opposed", "J_meV": -3.9}, {"pair": "Ti–Ti", "distance_Å": 5.6, "neighbours": 4, "spins": "parallel", "J_meV": -3.7}, {"pair": "Ti–Ti", "distance_Å": 5.6, "neighbours": 8, "spins": "opposed", "J_meV": 2.1}, {"pair": "Ti–Ti", "distance_Å": 6.25, "neighbours": 8, "spins": "parallel", "J_meV": 1.8}, {"pair": "Ti–Ti", "distance_Å": 8.38, "neighbours": 4, "spins": "parallel", "J_meV": -1.9}]}, "structure": {"cell": {"a": 3.952, "c": 3.972}, "sites": [["Ti", "2e", 0, 0.5, 0.5], ["Cu", "1a", 0, 0, 0], ["Au", "1c", 0.5, 0.5, 0]], "relaxed_in": "r²SCAN", "starting_structure": "a calculated one from the Alexandria database"}, "ground_state": {"method": "r²SCAN", "program": "dft", "energy_above_hull_meV_per_atom": 50, "magnetic_order": "antiferromagnetic"}, "notes_on_the_results": {"notes": ["In this calculation it is a metal.", "All of one atom's couplings add up to: Ti +84.4 meV. In such a sum each counts as positive where it favours this order. The model fades them out between 12 and 24 Å, and each sum is of the faded ones, though the chief couplings are given whole. In the model, parallel spins lie 4.8 meV per spin above this order, with the structure held.", "In the model this order is stable against every small turn, so no spiral, canting or other order lies lower.", "Moments this small change their size as they turn, which the model leaves out, so the temperatures may be wrong by a factor of two or more. Couplings that oppose this order cancel 51% of those that favour it. The Monte Carlo's figure is sensitive to errors in that share.", "The magnons are from linear spin-wave theory without anisotropy, and long waves travel at 7.8 km/s in the fastest direction and 5.2 in the slowest. But the long waves depend too much on distant couplings for that to be given as a value. The higher magnons would be broadened by the electrons' spin flips. The model holds these small moments at a fixed size, so its magnons may be far off.", "The response is on a k-mesh of 1,183 points, with a smearing of 0.1 eV.", "A metal's distant couplings converge slowly. In our test on 142 metals of up to 16 atoms, by the force theorem, a k-mesh 1.5 times as fine, with the couplings faded out by 36 Å, changed the mean-field temperature by a median 1%. It changed those stiffnesses and magnon speeds that we would give as values by a median 3%, and one in ten by over 14%, and it reversed the order's stability against small turns in 9 of the metals.", "The remaining notes are on the crystal's structure and ground state.", "Another structure of this formula, one from OQMD in space group P4mm, lies 44 meV per atom below the crystal."]}, "run_times": {"this_property": ["r²SCAN single point (8 atoms, 128 k-points, spin-polarised, light settings): 13 s on 4 vCPUs (AMD EPYC).", "r²SCAN single point with exchange couplings (8 atoms, 1,183 k-points, spin-polarised): 7.8 min on 16 vCPUs (Intel Xeon).", "UppASD, classical Heisenberg Monte Carlo temperature scan with the model's ground state and spin waves (4 spins and 3,752 couplings per cell, supercells of some thousands of spins): 9.0 min on 4 vCPUs (Intel Xeon).", "Together these used 2.7 vCPU-hours."]}}